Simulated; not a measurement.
{"formula": "Rh(NH3)3Cl3", "space_group": "P2_1/m", "property": "electric field gradients and quadrupole couplings", "method": {"name": "r²SCAN+rVV10", "program": "dft", "known_error": "In our tests on 74 crystals, 83 quadrupole couplings of various elements lay typically 10% from the measured ones, and within 25% four times in five, though small ones can be far off."}, "notes": ["The gradients are for atoms at rest. Vzz is the tensor's principal value of largest size. A coupling is the size of eQVzz/h, for the isotope's tabulated quadrupole moment Q (Stone, IAEA, INDC(NDS)-0833, 2021). A site's number counts its element's sites in the structure's order.", "Our tests had no ²H, and no ¹⁴N in a molecule. Where water or a CH₃, NH₃ or NH₄ group turns, a measured coupling is an average, and can be far smaller.", "The remaining notes are on the crystal's structure and ground state.", "In a crystal of molecules, the gap in r²SCAN+rVV10 was typically 35 to 45% narrower than by G₀W₀ in our tests."], "values": {"sites": {"Rh": {"Vzz_1e21_V_per_m2": -0.32, "asymmetry": 0.77}, "N1": {"Vzz_1e21_V_per_m2": -2.18, "asymmetry": 0.06, "isotope": "14N", "quadrupole_coupling_size_MHz": 1.08, "highest_NQR_line_MHz": 0.823}, "N2": {"Vzz_1e21_V_per_m2": -2.59, "asymmetry": 0.06, "isotope": "14N", "quadrupole_coupling_size_MHz": 1.28, "highest_NQR_line_MHz": 0.98}, "H1": {"Vzz_1e21_V_per_m2": 3.27, "asymmetry": 0.02, "isotope": "2H", "quadrupole_coupling_size_MHz": 0.226, "highest_NQR_line_MHz": 0.171}, "H2": {"Vzz_1e21_V_per_m2": 3.3, "asymmetry": 0.04, "isotope": "2H", "quadrupole_coupling_size_MHz": 0.228, "highest_NQR_line_MHz": 0.173}, "H3": {"Vzz_1e21_V_per_m2": 3.3, "asymmetry": 0.05, "isotope": "2H", "quadrupole_coupling_size_MHz": 0.228, "highest_NQR_line_MHz": 0.174}, "H4": {"Vzz_1e21_V_per_m2": 3.23, "asymmetry": 0.06, "isotope": "2H", "quadrupole_coupling_size_MHz": 0.223, "highest_NQR_line_MHz": 0.171}, "H5": {"Vzz_1e21_V_per_m2": 3.26, "asymmetry": 0.02, "isotope": "2H", "quadrupole_coupling_size_MHz": 0.225, "highest_NQR_line_MHz": 0.17}, "Cl1": {"Vzz_1e21_V_per_m2": 14.2, "asymmetry": 0.01, "Vzz_axis": "towards a neighbouring Rh", "isotope": "35Cl", "quadrupole_coupling_size_MHz": 28.0, "highest_NQR_line_MHz": 14.0}, "Cl2": {"Vzz_1e21_V_per_m2": 15.0, "asymmetry": 0.11, "Vzz_axis": "towards a neighbouring Rh", "isotope": "35Cl", "quadrupole_coupling_size_MHz": 29.7, "highest_NQR_line_MHz": 14.9}}}, "structure": {"cell": {"a": 5.417, "b": 9.691, "c": 6.534, "beta": 94.81}, "sites": [["Rh", "2e", 0.0174, 0.25, 0.2872], ["N", "2e", 0.1982, 0.25, 0.0241], ["N", "4f", 0.2541, 0.0988, 0.4048], ["H", "2e", 0.3869, 0.25, 0.0501], ["H", "4f", 0.1471, 0.1645, 0.9398], ["H", "4f", 0.2328, 0.0113, 0.318], ["H", "4f", 0.2207, 0.0719, 0.5514], ["H", "4f", 0.4361, 0.127, 0.4068], ["Cl", "2e", 0.8124, 0.25, 0.5964], ["Cl", "4f", 0.2498, 0.5757, 0.8568]], "relaxed_in": "r²SCAN+rVV10", "starting_structure": "a calculated one from the Materials Project"}, "ground_state": {"method": "r²SCAN+rVV10", "program": "dft", "energy_above_hull_meV_per_atom": 0, "magnetic_order": "none"}, "notes_on_the_results": {"notes": ["By Löwdin's projections, Cl1's p orbital along the axis of Vzz holds 1.69 electrons, and the two across it 1.94 each on average; Cl2's p orbital along the axis of Vzz holds 1.67 electrons, and the two across it 1.93 each on average. These counts move charge from anions to cations, so they compare only between sites with like neighbours, and to about 0.03 electron. In our tests such counts followed large changes of a gradient, but not always those of about 10%."]}, "run_times": {"this_property": ["r²SCAN+rVV10 single point with electric field gradients (32 atoms, 120 k-points): 10 s on 16 vCPUs (AMD EPYC).", "r²SCAN+rVV10 single point (32 atoms, 120 k-points): 15 s on 16 vCPUs (AMD EPYC).", "Together these used 6.7 vCPU-minutes."]}}